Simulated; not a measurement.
{"formula": "Gd5Si3", "space_group": "P6_3/mcm", "property": "relaxed structure and ground state", "method": {"name": "BEEF-vdW", "program": "VASP 6.6.1", "in_general": "The crystal is relaxed with density functional theory in VASP, a plane-wave PAW code, using BEEF-vdW, a nonlocal van der Waals functional that was trained on molecules, solids and surfaces, with spin. DFT starts from a learned potential's guess (PET-MAD or PET-OMat) where that lies near the starting structure, and from the starting structure too where the guess goes far. A few collinear magnetic orders are tried wherever a moment survives, and the relaxation keeps the starting symmetry unless such an order lowers it. All this is at 0 K, for perfectly ordered crystals, without zero-point energy, spin–orbit coupling or a Hubbard U. VASP gives the energies, forces and stresses, and our own optimiser moves the atoms and the cell, with the stress corrected for the finite cutoff."}, "values": {"volume_Å3_per_atom": 25.79, "density_g_per_cm3": 7.01, "formation_energy_eV_per_atom": -0.649, "band_gap_eV": 0.0, "magnetic_order": "ferromagnetic", "net_spin_moment_μB_per_formula_unit": 37.6, "largest_atomic_spin_moment_μB": 7.17}, "structure": {"cell": {"a": 8.628, "c": 6.401}, "sites": [["Gd", "4d", "1/3", "2/3", 0], ["Gd", "6g", 0.2592, 0, 0.25], ["Si", "6g", 0.6137, 0, 0.25]], "relaxed_in": "BEEF-vdW", "starting_structure": "a measured one from the Crystallography Open Database", "before_relaxation": {"space_group": "P6_3/mcm", "cell": {"a": 8.513, "c": 6.421}, "sites": [["Gd", "4d", "1/3", "2/3", 0], ["Gd", "6g", 0.2424, 0, 0.25], ["Si", "6g", 0.6044, 0, 0.25]]}}, "measured": ["Measured at an unlisted temperature: a = 8.513 Å and c = 6.421 Å (Journal of Solid State Chemistry 177, 415, 2004; COD 1533596). The relaxed volume is 2.4% larger. In the measured cell, the relaxed fractional coordinates put every atom within 0.15 Å of its measured place."], "notes_on_the_results": {"notes": ["Relaxed Gd₅Si₃: space group P6_3/mcm, 16 atoms in the primitive cell, 25.79 Å³ per atom, 7.01 g/cm³", "Neighbours: Gd1 has 6 Si at 3.12 Å and 8 Gd (2 at 3.20 and 6 at 3.62 Å). Gd2 has 5 Si (2 at 2.94, 1 at 3.06 and 2 at 3.38 Å) and 4 Gd at 3.62 Å. Si has 9 Gd at 2.94 to 3.38 Å. The shortest Si–Si distance is 3.75 Å.", "Formation energy: −0.649 eV per atom, from hcp Gd (space group P6_3/mmc, antiferromagnetic in BEEF-vdW, unlike the real metal) and Si (space group Fd-3m).", "Magnetism: ferromagnetic, with a net moment of 37.60 μB per formula unit (μ₀M = 2.124 T). The moments within atomic spheres, whose radii are about 0.4 of each atom's shortest bond and so grow with it, are Gd1 7.17, Gd2 7.14, Si −0.10 μB.", "This is the lowest state found from ten collinear starts. On the structure relaxed from parallel spins, rougher runs with fewer k-points give the states these energies in meV per Gd, by the share of pairs that are opposed: parallel, 0; all of Gd1–Gd1 at 3.20 Å, half of Gd1–Gd2 at 3.62 Å and none of Gd2–Gd2 at 3.90 Å, +24; half of Gd1–Gd1 at 3.20 Å, 1/4 of Gd1–Gd2 at 3.62 Å and half of Gd2–Gd2 at 3.90 Å, +37. With each relaxed and with the full k-points, the best other state lies 25 meV per Gd higher. The list leaves out further states, from +39 up.", "Band gap (BEEF-vdW): none, so it is a metal. The density of states at the Fermi level, averaged over about 0.1 eV, is 0.66 per eV per atom. Its spin polarisation is 8%, in favour of the majority spin."]}, "run_times": {"this_calculation": ["VASP, BEEF-vdW single point, 14 runs (spin-polarised): from 2.0 min (16 atoms, 80 k-points, light settings) to 35 min (32 atoms, 48 k-points, light settings) on 32 vCPUs, summing to 2.1 h.", "The learned potential PET-OMat, finite-difference Hessian to precondition DFT's relaxation, 2 runs (16 atoms): 9 s each on 4 vCPUs.", "VASP, BEEF-vdW relaxation, 2 runs (16 atoms, 80 k-points, spin-polarised): 73 min (4 steps) and 1.9 h (8 steps) on 32 vCPUs (AMD EPYC).", "VASP, BEEF-vdW single point with band energies (16 atoms, 150 k-points, bands at 35 k-points, spin-polarised): 31 min on 32 vCPUs (AMD EPYC).", "Together these used 184 vCPU-hours."]}}